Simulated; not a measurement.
{"formula": "Zr2CrNi9", "space_group": "P4/mmm", "property": "orbital make-up of the electronic states", "method": {"name": "r²SCAN, with Löwdin's projections of the states", "program": "our DFT code", "known_error": "In our tests on 61 crystals, our DFT code and VASP agreed within 0.05 eV on a centre and 1 point on a share nine times in ten, but another choice of orbitals often changes a share by 10 to 60% of itself, and typically moves a centre by 0.1 eV, or by 0.3 for an early metal's d and 0.7 for a metal's p."}, "notes": ["Our DFT code projects the states on free atoms' orbitals, made orthogonal by Löwdin's method, and our own script averages over energy, so counts and shares are approximate.", "A shell's centre is the mean energy of the middle 80% of its filled states, over all its element's atoms, and its marks are the means around their 10% and 90% points. Its count includes its share of the bonds, so a formally empty shell has one too.", "Energies are from the Fermi level, and states are counted down to −12 eV, or −17 for Zr 4d and Cr 3d. A shell may have gaps between its marks, so its centre is a mean and needn't be a level. Weight in a distant band can pull a mark far out, and the centre too.", "Densities of states are of both spins, and are converged to about 5%, except beside narrow peaks and in dips. Those at the Fermi level are averaged over about 0.1 eV, so beside a steep edge they take in its tail.", "The rest of the states lies in shells that aren't named, such as most elements' outer s, or in no orbital, as between the atoms. Most metals' empty p shells aren't projected on, so their neighbours' counts and shares take in part of that weight.", "The remaining notes are on the crystal's structure and ground state.", "r²SCAN puts the magnetic metals Cr, Fe and Co too low in energy beside many of their compounds, so one that has been made can seem unstable, most of all where that element is among its competing phases.", "r²SCAN can give a metal moments that are too large, or that the real one lacks, and can choose the wrong order."], "values": {"filled_shells": {"Zr 4d": {"electrons_per_atom": 3.3, "centre_eV": -3.3, "lower_mark_eV": -4.9, "upper_mark_eV": -1.3}, "Cr 3d": {"electrons_per_atom": 5.0, "centre_eV": -2.32, "lower_mark_eV": -4.4, "upper_mark_eV": -0.3}, "Ni 3d": {"electrons_per_atom": 8.9, "centre_eV": -2.12, "lower_mark_eV": -3.7, "upper_mark_eV": -0.8}}, "states_at_the_fermi_level_per_eV_per_atom": 0.66, "mean_states_per_eV_per_atom_in_ranges_from_the_fermi_level": {"−1.5 to 0 eV": 1.53, "−0.3 to 0 eV": 0.64, "0 to 0.3 eV": 0.48, "0 to 1.5 eV": 0.76}, "shares_at_the_fermi_level_percent": {"Ni 3d": 51, "Cr 3d": 35, "Zr 4d": 5, "the rest": 8}, "states_at_the_fermi_level_per_eV_per_atom_of_its_element": {"Zr 4d": 0.21, "Cr 3d": 2.78, "Ni 3d": 0.46}}, "structure": {"cell": {"a": 3.671, "c": 10.896}, "sites": [["Zr", "2g", 0, 0, 0.3265], ["Cr", "1a", 0, 0, 0], ["Ni", "1c", 0.5, 0.5, 0], ["Ni", "2e", 0, 0.5, 0.5], ["Ni", "2h", 0.5, 0.5, 0.3289], ["Ni", "4i", 0, 0.5, 0.1557]], "relaxed_in": "r²SCAN", "starting_structure": "a calculated one from the Alexandria database"}, "ground_state": {"method": "r²SCAN", "program": "our DFT code", "energy_above_hull_meV_per_atom": 61, "magnetic_order": "ferromagnetic"}, "notes_on_the_results": {"notes": ["Within 1.5 eV of the Fermi level the density of states, per eV and atom and averaged over about 0.1 eV, is highest (2.71) at the lower end of that range. Within 1.5 eV of the Fermi level it is lowest (0.15) at +0.70 eV."]}, "run_times": {"this_property": ["Our DFT code, r²SCAN single point with density of states (12 atoms, 400 k-points, 1,944-point k-mesh for the density of states, spin-polarised): 98 s on 16 vCPUs (Intel Xeon)."]}}